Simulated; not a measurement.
{"formula": "Sr2Pt3CuSi4", "space_group": "P-4m2", "property": "electric field gradients and quadrupole couplings", "method": {"name": "r²SCAN", "program": "dft", "known_error": "These runs use's own PAW data, which differ from the ground state's."}, "notes": ["The gradients are for atoms at rest. Vzz is the tensor's principal value of largest size. A coupling is the size of eQVzz/h, for the isotope's tabulated quadrupole moment Q (Stone, IAEA, INDC(NDS)-0833, 2021). A site's number counts its element's sites in the structure's order.", "Spin–orbit coupling is left out, which can move the gradients at and beside Pt. In our tests it moved some heavy elements' by next to nothing, and Bi's in Bi₂Se₃ by over half."], "caution": "Some of these results are doubtful; see the notes after them.", "structure": {"cell": {"a": 4.278, "c": 9.9}, "sites": [["Sr", "2g", 0, 0.5, 0.2504], ["Pt", "1a", 0, 0, 0], ["Pt", "2g", 0, 0.5, 0.6221], ["Cu", "1b", 0.5, 0.5, 0], ["Si", "1c", 0.5, 0.5, 0.5], ["Si", "1d", 0, 0, 0.5], ["Si", "2g", 0, 0.5, 0.8745]], "relaxed_in": "r²SCAN", "starting_structure": "a calculated one from the Alexandria database"}, "values": {"sites": {"Sr": {"Vzz_1e21_V_per_m2": 2.52, "asymmetry": 0.48, "isotope": "87Sr", "quadrupole_coupling_size_MHz": 18.6, "highest_NQR_line_MHz": 3.04}, "Pt1": {"Vzz_1e21_V_per_m2": 7.83, "asymmetry": 0.0, "Vzz_axis": "along c"}, "Pt2": {"Vzz_1e21_V_per_m2": -1.54, "asymmetry": 0.47, "Vzz_axis": "at right angles to c"}, "Cu": {"Vzz_1e21_V_per_m2": 1.06, "asymmetry": 0.0, "isotope": "63Cu", "quadrupole_coupling_size_MHz": 5.62, "highest_NQR_line_MHz": 2.81}, "Si1": {"Vzz_1e21_V_per_m2": -2.86, "asymmetry": 0.0}, "Si2": {"Vzz_1e21_V_per_m2": -2.87, "asymmetry": 0.0}, "Si3": {"Vzz_1e21_V_per_m2": -0.37, "asymmetry": 0.99}}}, "ground_state": {"method": "r²SCAN", "program": "dft", "energy_above_hull_meV_per_atom": 21, "magnetic_order": "none"}, "notes_on_the_results": {"notes": ["At Pt2, a coarser mesh of k-points changes the gradient by 10%.", "By Löwdin's projections in the DFT code, Pt1's d orbitals hold 9.00 electrons, and dxy + dx²−y² − (dxz + dyz)/2 − dz² is −0.04, with z along the axis of Vzz; Pt2's d orbitals hold 8.94 electrons, and dxy + dx²−y² − (dxz + dyz)/2 − dz² is +0.04, with z along the axis of Vzz. These counts move charge from anions to cations, so they compare only between sites with like neighbours, and to about 0.03 electron. A positive imbalance makes Vzz more positive, but uneven p orbitals, which aren't counted, often outweigh it.", "The gradient at Pt1 and Pt2 is what is left of large parts that cancel.", "At Sr, Cu, Si1, Si2 and Si3, a coarser mesh of k-points may change the gradient by up to a quarter, or by 0.04 × 10²¹ V/m² where it is small.", "We haven't compared a gradient at Pt1 and Pt2 with measurement, so the known error doesn't cover it.", "Where the asymmetry is near 1, Vzz's sign and axis say little."]}, "run_times": {"this_property": ["r²SCAN single point with electric field gradients (10 atoms, 2,250 k-points): 2.4 min on 4 vCPUs (Intel Xeon).", "r²SCAN single point with electric field gradients on a coarser k-mesh as a check (10 atoms, 1,024 k-points): 86 s on 4 vCPUs (Intel Xeon).", "r²SCAN single point (10 atoms, 486 k-points): 30 s on 4 vCPUs (AMD EPYC).", "Together these used 17 vCPU-minutes."]}}